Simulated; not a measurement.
{"formula": "Rb4AuBrCl2", "space_group": "I4/mmm", "property": "spin–orbit splittings at the band edges", "method": {"name": "r²SCAN with spin–orbit coupling", "program": "dft", "known_error": "In our tests on 11 semiconductors with no atom heavier than tellurium, r²SCAN's split-off energies were typically 5% under the measured ones (in Carrier and Wei, arXiv:cond-mat/0403409), while its gaps are usually too narrow, and its spin splittings have had only one test against measurement (Sakano et al., arXiv:1205.3005)."}, "notes": ["The bands, and so the gap, were made self-consistent with spin–orbit coupling, with no atom moved.", "The crystal has an inversion, which with time reversal keeps every level twofold, so no band's spins are split.", "Coordinates of k are in the reciprocal axes of the conventional cell.", "The remaining notes are on the crystal's structure and ground state.", "In our tests on compounds of Rh, Ir, Pd, Pt or Au with oxygen or a halogen, the gap in r²SCAN+rVV10 was typically 30 to 50% narrower than HSE06's, which may itself be too wide.", "With spin–orbit coupling a gap in r²SCAN+rVV10 is usually too narrow, so it needn't be nearer the real one than the gap without."], "structure": {"cell": {"a": 6.704, "c": 13.417}, "sites": [["Rb", "4c", 0, 0.5, 0], ["Rb", "4e", 0, 0, 0.2506], ["Au", "2a", 0, 0, 0], ["Br", "2b", 0, 0, 0.5], ["Cl", "4d", 0, 0.5, 0.25]], "relaxed_in": "r²SCAN+rVV10", "starting_structure": "a calculated one from the Alexandria database"}, "values": {"r²SCAN_gap_without_the_coupling_eV": 4.01, "r²SCAN_gap_with_the_coupling_eV": 3.83, "valence_top_at": "zone-boundary point k = (0.5, 0.5, 0.5)", "conduction_bottom_at": "zone-boundary point k = (0.5, 0.5, 0)", "valence_spin_splitting_meV": 0, "valence_spin_splitting_coefficient_α_eV_Å": 0, "conduction_spin_splitting_meV": 0, "conduction_spin_splitting_coefficient_α_eV_Å": 0}, "ground_state": {"method": "r²SCAN+rVV10", "program": "dft", "energy_above_hull_meV_per_atom": 45, "magnetic_order": "none"}, "notes_on_the_results": {"notes": ["Without the coupling, the conduction edge at the zone-boundary point k = (0.5, 0, 0.5) has three levels within 771 meV. With it, the second pair of levels there lies 609 meV higher than the first, and the third 949 meV higher. The closest fit to one threefold level has a split-off energy of 485 meV. That doesn't count as a value, since levels so far apart may be unrelated, and fit by chance.", "Without the coupling, the valence edge isn't a threefold level that lies clear of the other bands, so it gets no split-off energy."]}, "run_times": {"this_property": ["r²SCAN single point, 2 runs (8 atoms): 3 s (32 k-points) and 5 s (147 k-points) on 4 vCPUs (AMD EPYC).", "r²SCAN single point with band energies, 3 runs (8 atoms, 32 k-points): from 4 s (bands at 15 k-points) to 7 s (bands at 45 k-points) on 4 vCPUs (AMD EPYC), summing to 17 s.", "r²SCAN+SOC single point with band energies (8 atoms, 32 k-points, with a search for the band edges over many further k-points): 12 s on 16 vCPUs (Intel Xeon).", "Together these used 4.9 vCPU-minutes."]}}